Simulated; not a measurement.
{"formula": "Ca2ScAlS5", "space_group": "Cmc2_1", "property": "infrared spectrum", "method": {"name": "r²SCAN, from the harmonic vibrations at Γ and the Born charges", "program": "dft", "known_error": "In our tests of r²SCAN on 200 measured infrared and Raman lines of 41 crystals, half of the frequencies were within 1.6% and nine in ten within 7%, soft ones worst, but no intensity was compared with a measurement."}, "notes": ["By symmetry, the optical modes are 9A2, seen in Raman spectra alone; and 17A1 + 8B1 + 17B2, seen in both Raman and infrared spectra.", "Only a few kinds of bond are examined in naming a mode's motion, so it may also stretch others.", "The lines are at their harmonic, transverse frequencies. Stability away from Γ wasn't calculated. Intensities are areas, averaged over directions and for a mole of the formula as it's written. A relative one has the largest as 100, and is null where symmetry forbids the line. Brackets give the direction of the field that is absorbed. Only the main shares of the kinetic energy are given.", "The remaining notes are on the crystal's structure and ground state.", "The gap in r²SCAN is typically 20 to 30% too narrow, by our tests."], "structure": {"cell": {"a": 3.767, "b": 16.714, "c": 12.063}, "sites": [["Ca", "4a", 0, 0.1108, 0], ["Ca", "4a", 0, 0.131, 0.3512], ["Sc", "4a", 0, 0.2111, 0.6424], ["Al", "4a", 0, 0.4412, 0.2402], ["S", "4a", 0, 0.0476, 0.6347], ["S", "4a", 0, 0.2879, 0.9995], ["S", "4a", 0, 0.311, 0.2926], ["S", "4a", 0, 0.3583, 0.6694], ["S", "4a", 0, 0.4973, 0.9006]], "relaxed_in": "r²SCAN", "starting_structure": "a calculated one from the Alexandria database"}, "values": {"infrared_active_lines": 42, "strongest_line_cm-1": 239, "its_intensity_km_per_mol": 779, "total_intensity_km_per_mol": 4914, "highest_polar_longitudinal_frequency_cm-1": 537, "lines": [{"frequency_cm-1": 67, "symmetry": "A1 (∥ c)", "relative_intensity": 7, "raman_active": true, "kinetic_energy": "S 49%, Ca 28%, Sc 17%"}, {"frequency_cm-1": 76, "symmetry": "A2", "relative_intensity": null, "raman_active": true, "kinetic_energy": "S 48%, Sc 26%, Ca 22%"}, {"frequency_cm-1": 84, "symmetry": "B2 (∥ b)", "relative_intensity": 6, "raman_active": true, "kinetic_energy": "Ca 77%, S 19%"}, {"frequency_cm-1": 89, "symmetry": "A1 (∥ c)", "relative_intensity": 1, "raman_active": true, "kinetic_energy": "Ca 59%, S 30%"}, {"frequency_cm-1": 95, "symmetry": "A1 (∥ c)", "relative_intensity": 0, "raman_active": true, "kinetic_energy": "S 47%, Ca 26%, Al 15%"}, {"frequency_cm-1": 104, "symmetry": "A2", "relative_intensity": null, "raman_active": true, "kinetic_energy": "S 45%, Ca 41%"}, {"frequency_cm-1": 105, "symmetry": "B1 (∥ a)", "relative_intensity": 2, "raman_active": true, "kinetic_energy": "S 47%, Ca 33%, Sc 20%"}, {"frequency_cm-1": 108, "symmetry": "B2 (∥ b)", "relative_intensity": 3, "raman_active": true, "kinetic_energy": "S 43%, Sc 34%, Ca 21%"}, {"frequency_cm-1": 114, "symmetry": "A2", "relative_intensity": null, "raman_active": true, "kinetic_energy": "Ca 65%, S 26%"}, {"frequency_cm-1": 122, "symmetry": "A1 (∥ c)", "relative_intensity": 18, "raman_active": true, "kinetic_energy": "S 49%, Ca 38%"}, {"frequency_cm-1": 128, "symmetry": "B2 (∥ b)", "relative_intensity": 7, "raman_active": true, "kinetic_energy": "S 66%, Al 15%"}, {"frequency_cm-1": 137, "symmetry": "B1 (∥ a)", "relative_intensity": 4, "raman_active": true, "kinetic_energy": "S 56%, Al 27%"}, {"frequency_cm-1": 141, "symmetry": "B1 (∥ a)", "relative_intensity": 0, "raman_active": true, "kinetic_energy": "Ca 95%"}, {"frequency_cm-1": 145, "symmetry": "B2 (∥ b)", "relative_intensity": 14, "raman_active": true, "kinetic_energy": "S 46%, Ca 37%, Al 15%"}, {"frequency_cm-1": 148, "symmetry": "B2 (∥ b)", "relative_intensity": 0, "raman_active": true, "kinetic_energy": "Ca 81%"}, {"frequency_cm-1": 156, "symmetry": "A2", "relative_intensity": null, "raman_active": true, "kinetic_energy": "S 36%, Al 27%, Sc 25%"}, {"frequency_cm-1": 158, "symmetry": "A1 (∥ c)", "relative_intensity": 0, "raman_active": true, "kinetic_energy": "S 49%, Ca 40%"}, {"frequency_cm-1": 170, "symmetry": "A1 (∥ c)", "relative_intensity": 4, "raman_active": true, "kinetic_energy": "Ca 55%, S 31%"}, {"frequency_cm-1": 172, "symmetry": "B2 (∥ b)", "relative_intensity": 4, "raman_active": true, "kinetic_energy": "S 38%, Ca 30%, Al 17%"}, {"frequency_cm-1": 178, "symmetry": "A2", "relative_intensity": null, "raman_active": true, "kinetic_energy": "S 79%, Ca 19%"}, {"frequency_cm-1": 180, "symmetry": "B1 (∥ a)", "relative_intensity": 1, "raman_active": true, "kinetic_energy": "S 71%, Sc 19%"}, {"frequency_cm-1": 189, "symmetry": "A1 (∥ c)", "relative_intensity": 13, "raman_active": true, "kinetic_energy": "Ca 51%, S 48%"}, {"frequency_cm-1": 194, "symmetry": "B2 (∥ b)", "relative_intensity": 4, "raman_active": true, "kinetic_energy": "S 88%"}, {"frequency_cm-1": 198, "symmetry": "A2", "relative_intensity": null, "raman_active": true, "kinetic_energy": "S 79%"}, {"frequency_cm-1": 200, "symmetry": "B1 (∥ a)", "relative_intensity": 33, "raman_active": true, "kinetic_energy": "S 80%, Sc 16%"}, {"frequency_cm-1": 206, "symmetry": "B2 (∥ b)", "relative_intensity": 12, "raman_active": true, "kinetic_energy": "S 63%, Ca 33%"}, {"frequency_cm-1": 209, "symmetry": "A1 (∥ c)", "relative_intensity": 10, "raman_active": true, "kinetic_energy": "S 64%, Ca 22%"}, {"frequency_cm-1": 211, "symmetry": "A2", "relative_intensity": null, "raman_active": true, "kinetic_energy": "S 70%, Ca 24%"}, {"frequency_cm-1": 214, "symmetry": "B1 (∥ a)", "relative_intensity": 48, "raman_active": true, "kinetic_energy": "S 70%, Ca 29%"}, {"frequency_cm-1": 218, "symmetry": "A1 (∥ c)", "relative_intensity": 20, "raman_active": true, "kinetic_energy": "S 64%, Ca 24%"}, {"frequency_cm-1": 226, "symmetry": "B2 (∥ b)", "relative_intensity": 26, "raman_active": true, "kinetic_energy": "S 63%, Ca 20%"}, {"frequency_cm-1": 236, "symmetry": "B2 (∥ b)", "relative_intensity": 20, "raman_active": true, "kinetic_energy": "S 78%"}, {"frequency_cm-1": 236, "symmetry": "A1 (∥ c)", "relative_intensity": 16, "raman_active": true, "kinetic_energy": "S 76%"}, {"frequency_cm-1": 239, "symmetry": "B1 (∥ a)", "relative_intensity": 100, "raman_active": true, "kinetic_energy": "S 74%, Sc 23%"}, {"frequency_cm-1": 242, "symmetry": "A2", "relative_intensity": null, "raman_active": true, "kinetic_energy": "S 70%, Sc 27%"}, {"frequency_cm-1": 251, "symmetry": "B2 (∥ b)", "relative_intensity": 37, "raman_active": true, "kinetic_energy": "S 63%, Ca 25%"}, {"frequency_cm-1": 257, "symmetry": "A1 (∥ c)", "relative_intensity": 14, "raman_active": true, "kinetic_energy": "S 71%, Sc 24%"}, {"frequency_cm-1": 286, "symmetry": "A1 (∥ c)", "relative_intensity": 0, "raman_active": true, "kinetic_energy": "S 70%, Sc 21%"}, {"frequency_cm-1": 300, "symmetry": "B2 (∥ b)", "relative_intensity": 2, "raman_active": true, "kinetic_energy": "S 70%, Ca 17%"}, {"frequency_cm-1": 304, "symmetry": "A1 (∥ c)", "relative_intensity": 27, "raman_active": true, "kinetic_energy": "S 61%, Sc 38%"}, {"frequency_cm-1": 318, "symmetry": "B2 (∥ b)", "relative_intensity": 32, "raman_active": true, "kinetic_energy": "S 76%, Sc 20%"}, {"frequency_cm-1": 327, "symmetry": "A1 (∥ c)", "relative_intensity": 0, "raman_active": true, "kinetic_energy": "S 70%, Sc 27%"}, {"frequency_cm-1": 332, "symmetry": "B2 (∥ b)", "relative_intensity": 6, "raman_active": true, "kinetic_energy": "S 73%, Sc 20%"}, {"frequency_cm-1": 344, "symmetry": "B2 (∥ b)", "relative_intensity": 0, "raman_active": true, "kinetic_energy": "S 71%, Sc 22%"}, {"frequency_cm-1": 345, "symmetry": "A1 (∥ c)", "relative_intensity": 4, "raman_active": true, "kinetic_energy": "S 92%"}, {"frequency_cm-1": 412, "symmetry": "A2", "relative_intensity": null, "raman_active": true, "kinetic_energy": "Al 52%, S 48%", "motion": "stretches Al–S"}, {"frequency_cm-1": 413, "symmetry": "B1 (∥ a)", "relative_intensity": 51, "raman_active": true, "kinetic_energy": "Al 52%, S 48%", "motion": "stretches Al–S"}, {"frequency_cm-1": 426, "symmetry": "A1 (∥ c)", "relative_intensity": 5, "raman_active": true, "kinetic_energy": "Al 52%, S 45%", "motion": "stretches Al–S"}, {"frequency_cm-1": 427, "symmetry": "B2 (∥ b)", "relative_intensity": 35, "raman_active": true, "kinetic_energy": "Al 46%, S 43%", "motion": "stretches Al–S"}, {"frequency_cm-1": 511, "symmetry": "A1 (∥ c)", "relative_intensity": 37, "raman_active": true, "kinetic_energy": "Al 66%, S 34%", "motion": "stretches Al–S"}, {"frequency_cm-1": 534, "symmetry": "B2 (∥ b)", "relative_intensity": 4, "raman_active": true, "kinetic_energy": "Al 63%, S 36%", "motion": "stretches Al–S"}]}, "ground_state": {"method": "r²SCAN", "program": "dft", "energy_above_hull_meV_per_atom": 28, "magnetic_order": "none"}, "notes_on_the_results": {"notes": ["The Born charges, as means over directions and each element's atoms, are 2.62 for Ca, 3.48 for Sc, 2.51 for Al and −2.25 for S. A line's dipole needn't follow from the mean Born charges, since their principal values run from 2.64 to 4.37 for Sc and from −3.22 to −1.43 for S."]}, "run_times": {"this_property": ["r²SCAN DFPT Γ-point phonons, permittivity and Born charges with their ground state (18 atoms, 81 k-points, further k-points of its own for the field's response): 2.4 min on 16 vCPUs (Intel Xeon)."]}}